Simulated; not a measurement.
{"formula": "C16H18Cl2N2OZn", "space_group": "P-1", "property": "band gap", "method": {"name": "HSE06, without phonons or spin–orbit coupling, but for the values that name the coupling", "program": "dft", "known_error": ""}, "notes": ["Coordinates of k are in the reciprocal axes of the conventional cell."], "caution": "The crystal's structure or ground state is in some doubt; see the notes after the results.", "values": {"band_gap_eV": 2.62, "gap_type": "indirect", "valence_top_at": "zone-boundary point k = (0, 0, 0.5)", "conduction_bottom_at": "zone-boundary point k = (0.5, 0, 0)", "least_direct_gap_eV": 2.68, "least_direct_gap_at": "Γ", "band_gap_with_spin_orbit_eV": 2.62}, "structure": {"cell": {"a": 8.134, "b": 7.866, "c": 14.026, "alpha": 80.3, "beta": 85.1, "gamma": 68.34}, "sites": [["N", "2i", 0.1254, 0.0546, 0.3532], ["N", "2i", 0.1334, 0.8937, 0.1999], ["H", "2i", 0.0838, 0.3628, 0.7483], ["H", "2i", 0.0237, 0.6807, 0.4703], ["H", "2i", 0.1324, 0.5557, 0.2982], ["H", "2i", 0.1405, 0.0306, 0.7876], ["H", "2i", 0.1253, 0.1378, 0.018], ["H", "2i", 0.0623, 0.4112, 0.2406], ["H", "2i", 0.1531, 0.3769, 0.0832], ["H", "2i", 0.2568, 0.1869, 0.5907], ["H", "2i", 0.3245, 0.5071, 0.8347], ["H", "2i", 0.2518, 0.3691, 0.4926], ["H", "2i", 0.3149, 0.8101, 0.6718], ["H", "2i", 0.3201, 0.0408, 0.9486], ["H", "2i", 0.3096, 0.6496, 0.5322], ["H", "2i", 0.2023, 0.3749, 0.8976], ["H", "2i", 0.3305, 0.7689, 0.8977], ["H", "2i", 0.3317, 0.0387, 0.0742], ["H", "2i", 0.4536, 0.1844, 0.525], ["H", "2i", 0.4248, 0.3192, 0.9245], ["Zn", "2i", 0.3369, 0.8855, 0.2818], ["C", "2i", 0.019, 0.0274, 0.7619], ["C", "2i", 0.0312, 0.928, 0.6809], ["C", "2i", 0.0278, 0.7474, 0.5311], ["C", "2i", 0.0549, 0.553, 0.2388], ["C", "2i", 0.1288, 0.1433, 0.4254], ["C", "2i", 0.127, 0.6179, 0.1431], ["C", "2i", 0.1582, 0.7847, 0.1253], ["C", "2i", 0.1915, 0.8218, 0.6426], ["C", "2i", 0.1876, 0.7315, 0.5657], ["C", "2i", 0.173, 0.508, 0.0697], ["C", "2i", 0.2294, 0.8418, 0.0367], ["C", "2i", 0.2536, 0.0241, 0.0184], ["C", "2i", 0.2461, 0.5592, 0.981], ["C", "2i", 0.2712, 0.7276, 0.9656], ["C", "2i", 0.312, 0.222, 0.5197], ["C", "2i", 0.3013, 0.4345, 0.905], ["O", "2i", 0.2914, 0.1145, 0.4514], ["Cl", "2i", 0.4344, 0.5953, 0.3544], ["Cl", "2i", 0.4709, -0.0164, 0.7712]], "relaxed_in": "r²SCAN+rVV10", "starting_structure": "a measured one from the Crystallography Open Database"}, "ground_state": {"method": "r²SCAN+rVV10", "program": "dft", "energy_above_hull_meV_per_atom": 174, "band_gap_eV": 1.88, "magnetic_order": "none"}, "notes_on_the_results": {"notes": ["Spin–orbit coupling doesn't change the gap in r²SCAN on this structure, and so is taken not to change HSE06's.", "The remaining notes are on the crystal's structure and ground state.", "The crystal's relaxation moved far from the starting structure.", "Its volume ends 8% smaller and its cell's c ends 7% shorter than in the measured structure from which it began. The calculation leaves out thermal and zero-point expansion."]}, "run_times": {"this_property": ["HSE06 single point with band energies (80 atoms, 12 k-points, bands at 6 k-points): 89 s on 32 vCPUs (Intel Xeon).", "r²SCAN single point, 2 runs (80 atoms): 8 s (12 k-points) and 35 s (60 k-points) on 16 vCPUs (Intel Xeon).", "r²SCAN single point with band energies, 3 runs (80 atoms, 12 k-points): from 20 s (bands at 15 k-points) to 73 s (bands at 65 k-points) on 16 vCPUs (Intel Xeon), summing to 2.2 min.", "r²SCAN+SOC single point with band energies (80 atoms, 12 k-points, with a search for the band edges over many further k-points): 71 s on 16 vCPUs (Intel Xeon).", "Together these used 1.9 vCPU-hours.", "Of these, the runs added for a study of the band edges with spin–orbit coupling (methods run: r²SCAN, r²SCAN+SOC) used 66 vCPU-minutes.", "A calculation may also rest on runs that weren't added for it."]}}